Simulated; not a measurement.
{"formula": "Y2CI2", "space_group": "P-3m1", "property": "effective masses", "method": {"name": "r²SCAN+rVV10 without spin–orbit coupling or phonons, as the bare bands' conductivity masses, averaged over each edge's carriers at 300 K", "program": "The DFT code and BoltzTraP2 26.3.1", "known_error": "In our tests against HSE06 with spin–orbit coupling, r²SCAN's mean masses were 8% off for the electrons of 12 semiconductors and 13% off for the holes of nine, which were mostly too light."}, "notes": ["A carrier's mass is the harmonic mean over directions.", "The distance to the next band is the least at one k-point, among the states within 0.1 eV of the edge.", "Spin–orbit coupling on its heavy atoms can change the masses markedly.", "Spin–orbit coupling splits a degenerate valence top, and can make the holes' density-of-states mass lighter.", "The remaining notes are on the crystal's structure and ground state.", "With spin–orbit coupling a gap in r²SCAN+rVV10 is usually too narrow, so it needn't be nearer the real one than the gap without."], "caution": "The crystal's structure or ground state is in some doubt; see the notes after the results.", "values": {"electron_mass_mₑ": 0.51, "electron_masses_by_direction_mₑ": {"in the ab plane": 0.36, "along c": 3.2}, "electron_density_of_states_mass_mₑ": 1.7, "effective_density_of_conduction_states_at_300_K_per_cm3": 5.8e+19, "conduction_bottom_at": "M", "distance_to_the_next_conduction_band_eV": 3.13, "hole_mass_mₑ": 0.82, "hole_masses_by_direction_mₑ": {"in the ab plane": 0.59, "along c": 3.6}, "hole_density_of_states_mass_mₑ": 1.5, "effective_density_of_valence_states_at_300_K_per_cm3": 4.7e+19, "valence_top_at": "Γ", "distance_to_the_next_valence_band_eV": 0.0}, "structure": {"cell": {"a": 3.858, "c": 10.469}, "sites": [["Y", "2d", "1/3", "2/3", 0.1251], ["C", "1a", 0, 0, 0], ["I", "2d", "1/3", "2/3", 0.6692]], "relaxed_in": "r²SCAN+rVV10", "starting_structure": "a calculated one from the Materials Project"}, "ground_state": {"method": "r²SCAN+rVV10", "program": "dft", "energy_above_hull_meV_per_atom": 0, "magnetic_order": "none"}, "notes_on_the_results": {"notes": ["Two bands meet at the valence top, to within 5 meV.", "The remaining notes are on the crystal's structure and ground state.", "At its size, the gap in r²SCAN+rVV10 is typically 20 to 40% too narrow, by our tests, and can be under half the real one."]}, "run_times": {"this_property": ["r²SCAN+rVV10 single point with band energies, 3 runs (5 atoms, 192 k-points): from 9 s (bands at 54 k-points) to 12 s (bands at 175 k-points) on 4 vCPUs (Intel Xeon), summing to 32 s.", "r²SCAN+rVV10 single point with band energies, 3 runs (5 atoms, 192 k-points): from 5 s (bands at 320 k-points) to 7 s (bands at 249 k-points) on 16 vCPUs, summing to 17 s.", "BoltzTraP2, band interpolation and Boltzmann transport (5 atoms, 3 bands, 615 irreducible k-points): 48 s on 4 vCPUs (Intel Xeon).", "Together these used 9.9 vCPU-minutes."]}}